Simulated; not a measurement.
{"formula": "Mg14AlSi", "space_group": "P-6m2", "property": "orbital make-up of the electronic states", "method": {"name": "r²SCAN, with Löwdin's projections of the states", "program": "our DFT code", "known_error": "In our tests on 61 crystals, our DFT code and VASP agreed within 0.05 eV on a centre and 1 point on a share nine times in ten, but another choice of orbitals often changes a share by 10 to 60% of itself, and typically moves a centre by 0.1 eV, or by 0.3 for an early metal's d and 0.7 for a metal's p."}, "notes": ["Our DFT code projects the states on free atoms' orbitals, made orthogonal by Löwdin's method, and our own script averages over energy, so counts and shares are approximate.", "A shell's centre is the mean energy of the middle 80% of its filled states, over all its element's atoms, and its marks are the means around their 10% and 90% points. Its count includes its share of the bonds, so a formally empty shell has one too.", "Energies are from the Fermi level, and states are counted down to −17 eV. A shell may have gaps between its marks, so its centre is a mean and needn't be a level. Weight in a distant band can pull a mark far out, and the centre too.", "Densities of states are of both spins, and are converged to about 5%, except beside narrow peaks and in dips. Those at the Fermi level are averaged over about 0.1 eV, so beside a steep edge they take in its tail."], "caution": "Some of these results are doubtful; see the notes after them.", "values": {"filled_shells": {"Al 3p": {"electrons_per_atom": 3.5, "centre_eV": -2.69, "lower_mark_eV": -5.1, "upper_mark_eV": -0.7}, "Si 3p": {"electrons_per_atom": 4.0, "centre_eV": -2.77, "lower_mark_eV": -5.1, "upper_mark_eV": -0.7}}, "states_at_the_fermi_level_per_eV_per_atom": 0.4, "mean_states_per_eV_per_atom_in_ranges_from_the_fermi_level": {"−1.5 to 0 eV": 0.36, "−0.3 to 0 eV": 0.37, "0 to 0.3 eV": 0.39, "0 to 1.5 eV": 0.41}, "shares_at_the_fermi_level_percent": {"Si 3p": 10, "Al 3p": 8, "the rest": 81}, "states_at_the_fermi_level_per_eV_per_atom_of_its_element": {"Al 3p": 0.53, "Si 3p": 0.67}}, "structure": {"cell": {"a": 6.234, "c": 10.114}, "sites": [["Mg", "2g", 0, 0, 0.2491], ["Mg", "3j", 0.8329, 0.1671, 0], ["Mg", "3k", 0.8347, 0.1653, 0.5], ["Mg", "6n", 0.4972, 0.5028, 0.2533], ["Al", "1c", "1/3", "2/3", 0], ["Si", "1d", "1/3", "2/3", 0.5]], "relaxed_in": "r²SCAN", "starting_structure": "a calculated one from the Alexandria database"}, "ground_state": {"method": "r²SCAN", "program": "our DFT code", "energy_above_hull_meV_per_atom": 76, "magnetic_order": "none"}, "notes_on_the_results": {"notes": ["Within 1.5 eV of the Fermi level the density of states, per eV and atom and averaged over about 0.1 eV, is highest (0.46) at +0.90 eV. Within 1.5 eV of the Fermi level it is lowest (0.30) at −0.85 eV.", "The rest of the states lies in shells that aren't named, such as most elements' outer s, or in no orbital, as between the atoms. At the Fermi level it is so large that the named shells are a poor description. Most metals' empty p shells aren't projected on, so their neighbours' counts and shares take in part of that weight.", "The remaining notes are on the crystal's structure and ground state.", "Learned potentials relaxed some other structures of this formula and put them higher, and DFT didn't calculate them, so one may still be lower."]}, "run_times": {"this_property": ["Our DFT code, r²SCAN single point with density of states (16 atoms, 196 k-points, 1,008-point k-mesh for the density of states): 90 s on 16 vCPUs (Intel Xeon)."]}}